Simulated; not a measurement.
{"formula": "Zr5MnRu4", "space_group": "P4/mmm", "property": "orbital make-up of the electronic states", "method": {"name": "r²SCAN, with Löwdin's projections of the states", "program": "our DFT code", "known_error": "In our tests on 61 crystals, our DFT code and VASP agreed within 0.05 eV on a centre and 1 point on a share nine times in ten, but another choice of orbitals often changes a share by 10 to 60% of itself, and typically moves a centre by 0.1 eV, or by 0.3 for an early metal's d and 0.7 for a metal's p."}, "notes": ["Our DFT code projects the states on free atoms' orbitals, made orthogonal by Löwdin's method, and our own script averages over energy, so counts and shares are approximate.", "A shell's centre is the mean energy of the middle 80% of its filled states, over all its element's atoms, and its marks are the means around their 10% and 90% points. Its count includes its share of the bonds, so a formally empty shell has one too.", "Energies are from the Fermi level, and states are counted down to −12 eV, or −17 for Zr 4d. A shell may have gaps between its marks, so its centre is a mean and needn't be a level. Weight in a distant band can pull a mark far out, and the centre too.", "Densities of states are of both spins, and are converged to about 5%, except beside narrow peaks and in dips. Those at the Fermi level are averaged over about 0.1 eV, so beside a steep edge they take in its tail.", "The rest of the states lies in shells that aren't named, such as most elements' outer s, or in no orbital, as between the atoms. Most metals' empty p shells aren't projected on, so their neighbours' counts and shares take in part of that weight.", "The remaining notes are on the crystal's structure and ground state.", "r²SCAN can give a metal moments that are too large, or that the real one lacks, and can choose the wrong order."], "caution": "The crystal's structure or ground state is in some doubt; see the notes after the results.", "values": {"filled_shells": {"Zr 4d": {"electrons_per_atom": 3.0, "centre_eV": -2.64, "lower_mark_eV": -4.3, "upper_mark_eV": -0.7}, "Mn 3d": {"electrons_per_atom": 5.7, "centre_eV": -2.47, "lower_mark_eV": -3.5, "upper_mark_eV": -0.6}, "Ru 4d": {"electrons_per_atom": 7.4, "centre_eV": -2.71, "lower_mark_eV": -4.1, "upper_mark_eV": -1.4}}, "states_at_the_fermi_level_per_eV_per_atom": 0.51, "mean_states_per_eV_per_atom_in_ranges_from_the_fermi_level": {"−1.5 to 0 eV": 0.64, "−0.3 to 0 eV": 0.61, "0 to 0.3 eV": 0.46, "0 to 1.5 eV": 0.9}, "shares_at_the_fermi_level_percent": {"Zr 4d": 42, "Ru 4d": 21, "Mn 3d": 18, "the rest": 20}, "states_at_the_fermi_level_per_eV_per_atom_of_its_element": {"Zr 4d": 0.42, "Mn 3d": 0.9, "Ru 4d": 0.27}}, "structure": {"cell": {"a": 3.246, "c": 16.673}, "sites": [["Zr", "1a", 0, 0, 0], ["Zr", "2g", 0, 0, 0.1969], ["Zr", "2g", 0, 0, 0.3934], ["Mn", "1d", 0.5, 0.5, 0.5], ["Ru", "2h", 0.5, 0.5, 0.0982], ["Ru", "2h", 0.5, 0.5, 0.294]], "relaxed_in": "r²SCAN", "starting_structure": "a calculated one from the Alexandria database"}, "ground_state": {"method": "r²SCAN", "program": "our DFT code", "energy_above_hull_meV_per_atom": 32, "magnetic_order": "ferromagnetic", "kind_of_order_is_decided_in_this_method": false}, "notes_on_the_results": {"notes": ["Within 1.5 eV of the Fermi level the density of states, per eV and atom and averaged over about 0.1 eV, is highest (1.40) at +1.25 eV. Within 1.5 eV of the Fermi level it is lowest (0.37) at −0.60 eV.", "The remaining notes are on the crystal's structure and ground state.", "The magnetic order is undecided, since the lowest states are too close to rank with confidence."]}, "run_times": {"this_property": ["Our DFT code, r²SCAN single point with density of states (10 atoms, 363 k-points, 1,600-point k-mesh for the density of states, spin-polarised): 40 s on 16 vCPUs (AMD EPYC)."]}}